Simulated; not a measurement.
{"formula": "C5H4Cl2Cu3N3", "space_group": "P2_1/m", "property": "refractive index and optical absorption", "method": {"name": "r²SCAN+rVV10 by independent particles, moved to HSE06's gap, without excitons, local fields, phonons or spin–orbit coupling", "program": "dft", "known_error": "In our tests on 54 crystals with direct gaps over 1.2 eV, it missed the refractive index measured below the gap by 3% on average, while Abbe numbers were about a quarter too high, and absorption near the edge was often only half the measured."}, "notes": ["The onsets share the error of HSE06's gap. In our tests on 80 compounds of Cu or Ag, HSE06 missed the measured gap by 0.35 eV on average, and was usually too narrow.", "Coordinates of k are in the reciprocal axes of the conventional cell.", "The remaining notes are on the crystal's structure and ground state.", "r²SCAN binds monovalent Cu in halides too weakly against divalent Cu and the metal, by 0.3 to 0.5 eV for each Cu atom in our tests against measurement. So it makes the real CuCl, CuBr and CuI unstable, and halides with less Cu too stable.", "r²SCAN+rVV10 puts Cu's and Ag's filled d levels too high, so such a compound's gap is typically 0.6 to 1.1 eV too narrow, and can close."], "caution": "Some of these results are doubtful; see the notes after them.", "structure": {"cell": {"a": 3.521, "b": 16.795, "c": 6.963, "beta": 90.99}, "sites": [["Cu", "2e", 0.108, 0.25, 0.372], ["Cu", "4f", 0.4373, 0.1767, 0.758], ["C", "2e", 0.3449, 0.25, 0.9609], ["C", "4f", 0.3812, 0.0024, 0.8171], ["C", "4f", 0.4187, 0.5693, 0.9138], ["N", "2e", 0.2825, 0.25, 0.1271], ["N", "4f", 0.4615, 0.072, 0.9027], ["H", "4f", 0.2836, 0.0042, 0.6686], ["H", "4f", 0.355, 0.6254, 0.8435], ["Cl", "4f", 0.0923, 0.6422, 0.4621]], "relaxed_in": "r²SCAN+rVV10", "starting_structure": "a measured one from the Crystallography Open Database"}, "values": {"refractive_index_at_long_wavelengths": 2.02, "electronic_permittivity": 4.06, "refractive_index_at_589_nm": 2.16, "refractive_index_at_589_nm_by_polarisation": {"nearly perpendicular to the bc plane": 1.85, "along b": 2.22, "at 6° from c": 2.37}, "birefringence_at_long_wavelengths": 0.39, "birefringence_at_589_nm": 0.528, "abbe_number": null, "onset_of_direct_absorption_at_1_per_μm_eV": 2.21, "onset_above_band_gap_eV": 0.09, "onset_of_direct_absorption_at_10_per_μm_eV": 3.48, "direct_absorption_at_589_nm_per_μm": 0, "efficiency_of_an_ideal_solar_cell_0.5_μm_thick_by_direct_absorption_percent": 15.9}, "ground_state": {"method": "r²SCAN+rVV10", "program": "dft", "energy_above_hull_meV_per_atom": 220, "magnetic_order": "none"}, "notes_on_the_results": {"notes": ["Every transition is moved up by 1.21 eV, which makes the least direct gap 2.12 eV, as in HSE06. That is also its band gap.", "The transition across r²SCAN+rVV10's least direct gap, at the zone-boundary point k = (0.5, 0, −0.5), is forbidden or nearly so: its Kane energy 2|p|²/m is under 0.01 eV. The first transition at that point whose mean Kane energy is 1 eV or more lies 2.57 eV higher.", "Some polarisation reaches 1 per μm at 2.16 eV, and at 2.91 eV all of them do, a spread of 0.74 eV. The first polarisation lies at 22° from c and the last at 27° from a, 86° apart. In between, the strongest absorption falls back to 1.4 per μm, at 2.47 eV.", "Up to 9 eV, the mean ε₂, smoothed, has 6 peaks, of which the lowest in energy and the most prominent are 0.66 at 2.7 eV, 5.1 at 5.1 eV, 6.6 at 5.6 eV and 5.6 at 6.8 eV.", "The mean index rises by 0.1837 from 656 to 486 nm, for an Abbe number of 6.3, which doesn't count, since the crystal absorbs at or near those wavelengths.", "Sunlight (AM1.5G) offers 12.2 mA/cm² above the band gap of 2.12 eV, of which a film 500 nm thick on a mirror, with no reflection at its front, absorbs 9.6. With only the radiative loss of a perfect absorber with that gap, a film's efficiency would be 15.9%. That is as uncertain as the absorption near the edge.", "The shift exceeds the gap that it corrects, so the strength of the absorption near the edge is uncertain. Local fields, which are strong in a molecule or a molecular ion, would lower the index most along its bonds, and can halve the birefringence.", "The remaining notes are on the crystal's structure and ground state.", "Its volume ends 5% smaller than in the measured structure from which it began."]}, "run_times": {"this_property": ["HSE06 single point with band energies (34 atoms, 40 k-points, bands at 4 k-points): 2.2 min on 32 vCPUs (AMD EPYC).", "r²SCAN+rVV10 single point with independent-particle optics, 2 runs (34 atoms, 96 k-points): 35 s (1 k-point for the optics, 43 empty bands) and 9.6 min (93 empty bands) on 16 vCPUs (AMD EPYC).", "Together these used 3.9 vCPU-hours."]}}